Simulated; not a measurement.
{"formula": "SrMn2Si2", "space_group": "I4/mmm", "property": "Bader charges", "method": {"name": "r²SCAN, with Bader's analysis of the density", "program": "our DFT code", "known_error": "In our tests on over 100 crystals, our DFT code's and VASP's mean charges of an element differed by 0.01 e in the median, and by about 0.3 e at most, in perchlorates, where our DFT code's match a calculation with all the electrons."}, "notes": ["A Bader charge is not an oxidation state: in a salt it's usually smaller, and in an alloy it also counts how the atoms share the space.", "Our own script averages the atoms' charges, and gives any maximum of the density on a bond between two like atoms of a non-metal or metalloid to those atoms.", "Electrons between the atoms, as in an electride, count as an atom's unless the density has a maximum there.", "The remaining notes are on the crystal's structure and ground state.", "r²SCAN can give a metal moments that are too large, or that the real one lacks, and can choose the wrong order.", "r²SCAN's large moments on Mn made several metals' volumes over 5% too large in our tests."], "structure": {"cell": {"a": 4.253, "c": 10.524}, "sites": [["Sr", "2a", 0, 0, 0], ["Mn", "4d", 0, 0.5, 0.25], ["Si", "4e", 0, 0, 0.3805]], "relaxed_in": "r²SCAN", "starting_structure": "a calculated one from the Open Quantum Materials Database"}, "values": {"mean_charges_e": {"Sr": 1.35, "Mn": 0.43, "Si": -1.1}, "mean_basin_volumes_Å3": {"Sr": 17.7, "Mn": 15.0, "Si": 23.7}}, "ground_state": {"method": "r²SCAN", "program": "our DFT code", "energy_above_hull_meV_per_atom": 0, "magnetic_order": "antiferromagnetic"}, "run_times": {"this_property": ["Our DFT code, r²SCAN single point with Bader charges (5 atoms, 972 k-points, spin-polarised): 30 s on 4 vCPUs (AMD EPYC)."]}}